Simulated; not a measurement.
{"formula": "C10H18O4", "space_group": "P-1", "property": "Bader charges", "method": {"name": "r²SCAN+rVV10, with Bader's analysis of the density", "program": "our DFT code", "known_error": "In our tests on over 100 crystals, our DFT code's and VASP's mean charges of an element differed by 0.01 e in the median, and by about 0.3 e at most, in perchlorates, where our DFT code's match a calculation with all the electrons."}, "notes": ["Sites are numbered by element in the order of the structure's list, and are given only where an element's atoms differ by 0.05 e or more.", "A Bader charge is not an oxidation state: in a salt it's usually smaller, and in an alloy it also counts how the atoms share the space.", "Our own script averages the atoms' charges, and gives any maximum of the density on a bond between two like atoms of a non-metal or metalloid to those atoms.", "The remaining notes are on the crystal's structure and ground state.", "In a crystal of molecules, the gap in r²SCAN+rVV10 was typically 35 to 45% narrower than by G₀W₀ in our tests."], "structure": {"cell": {"a": 4.222, "b": 7.731, "c": 8.593, "alpha": 113.41, "beta": 89.92, "gamma": 98.31}, "sites": [["C", "2i", 0.0313, 0.4939, 0.0842], ["C", "2i", 0.1892, 0.3251, 0.0644], ["C", "2i", 0.2366, 0.0974, 0.359], ["C", "2i", 0.323, 0.1311, 0.2019], ["C", "2i", 0.3614, 0.2669, 0.5232], ["H", "2i", -0.024, 0.0595, 0.3559], ["H", "2i", 0.1883, 0.5121, 0.8502], ["H", "2i", 0.1914, 0.6215, 0.1691], ["H", "2i", 0.2561, 0.3925, 0.5357], ["H", "2i", 0.241, 0.0064, 0.0858], ["H", "2i", 0.3048, 0.2352, 0.6339], ["H", "2i", 0.3376, 0.9712, 0.35], ["H", "2i", 0.378, 0.6948, 0.474], ["H", "2i", 0.4184, 0.8293, 0.8003], ["O", "2i", 0.1689, 0.2885, 0.2041], ["O", "2i", 0.3236, 0.2337, 0.9402]], "relaxed_in": "r²SCAN+rVV10", "starting_structure": "a measured one from the Crystallography Open Database"}, "values": {"mean_charges_e": {"C": 0.42, "H": 0.03, "O": -1.2}, "charges_of_unlike_sites_e": {"C1": 0.02, "C2": 1.63, "C3": 0.05, "C4": 0.42, "C5": -0.03, "H1": 0.02, "H2": 0.06, "H3": 0.07, "H4": 0.01, "H5": 0.05, "H6": 0.02, "H7": 0.02, "H8": 0.0, "H9": 0.05, "O1": -1.16, "O2": -1.24}, "mean_basin_volumes_Å3": {"C": 7.8, "H": 6.4, "O": 15.4}}, "ground_state": {"method": "r²SCAN+rVV10", "program": "our DFT code", "energy_above_hull_meV_per_atom": 116, "magnetic_order": "none"}, "notes_on_the_results": {"notes": ["The remaining notes are on the crystal's structure and ground state.", "Its volume ends 7% smaller than in the measured structure from which it began. The calculation leaves out thermal and zero-point expansion."]}, "run_times": {"this_property": ["Our DFT code, r²SCAN+rVV10 single point with Bader charges (32 atoms, 180 k-points): 16 s on 16 vCPUs (AMD EPYC)."]}}